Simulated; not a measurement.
{"formula": "YAlGe2", "space_group": "I4/mmm", "property": "electric field gradients and quadrupole couplings", "method": {"name": "r²SCAN", "program": "dft", "known_error": "In our tests on 74 crystals, 83 quadrupole couplings of various elements lay typically 10% from the measured ones, and within 25% four times in five, though small ones can be far off."}, "notes": ["The gradients are for atoms at rest. Vzz is the tensor's principal value of largest size. A coupling is the size of eQVzz/h, for the isotope's tabulated quadrupole moment Q (Stone, IAEA, INDC(NDS)-0833, 2021). A site's number counts its element's sites in the structure's order."], "caution": "Some of these results are doubtful; see the notes after them.", "values": {"sites": {"Y": {"Vzz_1e21_V_per_m2": 1.59, "asymmetry": 0.0}, "Al": {"Vzz_1e21_V_per_m2": -0.3, "asymmetry": 0.0, "Vzz_axis": "along c", "isotope": "27Al", "quadrupole_coupling_size_MHz": 1.05, "highest_NQR_line_MHz": 0.316}, "Ge1": {"Vzz_1e21_V_per_m2": -20.0, "asymmetry": 0.57, "isotope": "73Ge", "quadrupole_coupling_size_MHz": 94.8, "highest_NQR_line_MHz": 15.4}, "Ge2": {"Vzz_1e21_V_per_m2": 3.74, "asymmetry": 0.0, "isotope": "73Ge", "quadrupole_coupling_size_MHz": 17.7, "highest_NQR_line_MHz": 2.95}}}, "structure": {"cell": {"a": 3.993, "c": 20.287}, "sites": [["Y", "4e", 0, 0, 0.1086], ["Al", "4d", 0, 0.5, 0.25], ["Ge", "4c", 0, 0.5, 0], ["Ge", "4e", 0, 0, 0.3322]], "relaxed_in": "r²SCAN", "starting_structure": "a calculated one from the Alexandria database"}, "ground_state": {"method": "r²SCAN", "program": "dft", "energy_above_hull_meV_per_atom": 71, "magnetic_order": "none"}, "notes_on_the_results": {"notes": ["At Al, a coarser mesh of k-points changes the gradient by 6%.", "By Löwdin's projections, Al's p orbital along the axis of Vzz holds 0.70 electrons, and the two across it 0.65 each on average. These counts move charge from anions to cations, so they compare only between sites with like neighbours, and to about 0.03 electron. In our tests an imbalance of under 0.2 electron followed the gradient poorly.", "At Y, Ge1 and Ge2, a coarser mesh of k-points may change the gradient by up to a quarter, or by 0.04 × 10²¹ V/m² where it is small."]}, "run_times": {"this_property": ["r²SCAN single point with electric field gradients (8 atoms, 2,700 k-points): 10 s on 16 vCPUs (AMD EPYC).", "r²SCAN single point with electric field gradients (8 atoms, 1,152 k-points): 15 s on 4 vCPUs (AMD EPYC).", "r²SCAN single point (8 atoms, 675 k-points): 19 s on 4 vCPUs (AMD EPYC).", "Together these used 4.9 vCPU-minutes."]}}